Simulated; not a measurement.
{"material": "HfO2 with Al on 6.25% of the cation sites and compensating vacancies on 1.56% of the O sites, with the dopants filling adjacent cation planes in turn, normal to the polar phase's c axis, stress-free", "series": ["HfO2 with 2 Al on cation sites and 1 anion vacancy, in a cell of 32 formula units, stress-free: the dopants' arrangement changes", "HfO2 with 2 X on cation sites and 1 anion vacancy, in a cell of 32 formula units, with the dopants filling adjacent cation planes in turn, normal to the polar phase's c axis, stress-free: the element X changes", "HfO2 with 2n Al on cation sites and n anion vacancies, in a cell of 32 formula units, with the dopants filling adjacent cation planes in turn, normal to the polar phase's c axis, stress-free: the number n changes"], "method": "Plane-wave PAW DFT in our DFT code, with static nuclei, in a neutral periodic cell of 32 formula units, Hf30Al2O63. Structures were searched with the learned potential PET-MAD, which also proposed the steps, and relaxed on r²SCAN+rVV10's forces at the k-point (¼, ¼, ¼). Values in r²SCAN, PBEsol and LDA are each relaxed again in that functional, on its own lattice, and HSE06's are single points on the r²SCAN+rVV10 structures. Energies, gaps and charges are taken on four k-points that include Γ, after a search for lower electronic states, which also tries spin in the main method, and in the others if the gap is narrow. A gap is between the last filled and the first empty level there, a defect's included. The smooth cutoff is centred at 570 eV, or 510 eV in HSE06. The cell's edges are free and its angles held, but for the monoclinic phase's own. The polar phase's long axis is a, its polar and spacer layers alternate along b, and its polar axis is c. Space groups are those of the pure oxides. Each phase was tested for a plateau by relaxing its atoms further, towards 0.001 eV/Å, and then its cell if they moved, and any fall of over 0.5 meV per formula unit was kept. Coordinations are Hoppe's effective ones, with their weighted bond lengths. PET-MAD tried each compensating vacancy or guest anion on each site in turn, separately in each stress-free phase. The search for the tetragonal phase leans against forms in which Hf and Zr lose their eighth bond, and of two searches for a sevenfold phase, one that keeps it whole is preferred to one that half collapses. Two cells' levels are lined up by the mean electrostatic potential at their O atoms. There is no vibrational, surface or interface energy.", "known_errors": ["The checks against measurements give mean differences, for r²SCAN+rVV10 unless another method is named. Our marks were set beforehand. A value's is in brackets, and changes between compositions or stresses have to be within 50% of their size, with 80% going the right way.", "The polar phase's lattice constants, against measured ones of HfO2 with Ce, Y or Zr and of ZrO2: 0.6% off on 16 values (mark 1%). This met our marks.", "The HSE06 gap, against a film of Hf0.5Zr0.5O2: 6% too high on 1 value (mark 10%). This met our marks.", "The tetragonal phase's energy over the monoclinic's at 0 K, against the heats of that change in hot HfO2 and ZrO2: 28% too high on 2 values (mark 30%); the change is 98% off. This missed our marks.", "Whether the dopants with which one lab found a high remanent polarisation (Y, La, Sr, Ba, Nd, Sm and Er) favour polar over monoclinic HfO2, at 6.25%, more than those with a low one (Al, Ga, In, Mg, Co and Ni): 42 of 42 pairs go the right way. This met our marks. The order within either group wasn't tested.", "Which way HfO2's phases move with more Y, Sr, Ba, Mg or Ce, against experiment: 5 of 6 go the right way. This met our marks. The wrong one is Mg's.", "Other dopants weren't checked, nor the effects of vacancies or strain.", "VASP's r²SCAN+rVV10 differs by 6% on 23 energies (of 36 meV per formula unit on average).", "In undoped crystals, on 33 energies (of 47 meV per formula unit on average), the differences from the RPA are 6% for r²SCAN+rVV10, 33% for r²SCAN, 13% for PBEsol, 35% for LDA and 50% for HSE06.", "A doped cell's stress-free phases are searched twice, the second time harder. So a lower form may remain.", "Another quasi-random arrangement of the dopants changed 84 energies between phases by 24% on average, and 28 meV per formula unit at most."], "doubts": ["Some of these results are doubtful; see the notes after them."], "energy_over_the_polar_phase_meV_per_formula_unit": {"monoclinic (P2₁/c)": {"r²SCAN+rVV10": -36.5, "r²SCAN": -52.7, "PBEsol": -52.4, "LDA": -41.7, "HSE06": -60.9, "methods_agree_on_the_sign": "yes"}, "antipolar orthorhombic (Pbca)": {"r²SCAN+rVV10": -6.2, "r²SCAN": -0.1, "PBEsol": -5.0, "LDA": -8.3, "HSE06": 3.5, "methods_agree_on_the_sign": "no"}, "tetragonal (P4₂/nmc)": {"r²SCAN+rVV10": 19.3, "r²SCAN": 18.9, "PBEsol": 18.8, "LDA": 16.4, "HSE06": 15.5, "methods_agree_on_the_sign": "yes"}, "non-polar orthorhombic (Pbcn)": {"r²SCAN+rVV10": 53.8, "r²SCAN": 13.8, "PBEsol": 53.0, "LDA": 107.2, "HSE06": -7.4, "methods_agree_on_the_sign": "no"}}, "lowest_of_these": {"r²SCAN+rVV10": "monoclinic", "r²SCAN": "monoclinic", "PBEsol": "monoclinic", "LDA": "monoclinic", "HSE06": "monoclinic"}, "changes": {"from": "HfO2 with Al on 6.25% of the cation sites and compensating vacancies on 1.56% of the O sites, stress-free", "the polar phase's own energy, in meV per formula unit": {"r²SCAN+rVV10": -16.2, "r²SCAN": -16.5, "PBEsol": -15.1, "LDA": -15.6, "HSE06": -17.6, "methods_agree_on_the_sign": "yes"}, "the monoclinic (P2₁/c) phase's energy over the polar phase's, in meV per formula unit": {"r²SCAN+rVV10": 5.6, "r²SCAN": 6.3, "PBEsol": 5.1, "LDA": 4.3, "HSE06": 7.1, "methods_agree_on_the_sign": "yes"}, "the antipolar orthorhombic (Pbca) phase's energy over the polar phase's, in meV per formula unit": {"r²SCAN+rVV10": -2.7, "r²SCAN": -2.9, "PBEsol": -4.1, "LDA": -5.1, "HSE06": -4.3, "methods_agree_on_the_sign": "yes"}, "the tetragonal (P4₂/nmc) phase's energy over the polar phase's, in meV per formula unit": {"r²SCAN+rVV10": -0.3, "r²SCAN": 0.0, "PBEsol": -1.3, "LDA": -1.0, "HSE06": -0.2, "methods_agree_on_the_sign": "too close to tell", "note": "In the other case the tetragonal cell has lost many of its eighth bonds."}, "the non-polar orthorhombic (Pbcn) phase's energy over the polar phase's, in meV per formula unit": {"r²SCAN+rVV10": 0.0, "r²SCAN": -0.6, "PBEsol": 1.3, "HSE06": -1.6, "methods_agree_on_the_sign": "too close to tell among these, but there is no value in LDA", "note": "The other case's record lists a doubt on this."}, "the polar phase's gap, in eV": {"r²SCAN+rVV10": 0.41, "r²SCAN": 0.42, "PBEsol": 0.38, "LDA": 0.37, "HSE06": 0.46, "methods_agree_on_the_sign": "yes"}, "the polar phase's last filled and first empty levels, in eV": {"HSE06": [-0.04, 0.42]}}, "phases": {"polar orthorhombic (Pca2₁)": {"search": "PET-MAD relaxed 91 starts, of which 91 kept this phase, and r²SCAN+rVV10 refined 2.", "r²SCAN+rVV10": {"a_b_c_A": [5.221, 5.005, 5.034], "volume_per_cation_site_A3": 32.88, "by_element": {"Al": {"coordination": 4.7, "bond_A": 1.881, "bader_charge_e": 2.58}, "Hf": {"coordination": 6.7, "bond_A": 2.126, "bader_charge_e": 2.73}, "O": {"coordination": 3.3, "bond_A": 2.106, "bader_charge_e": -1.38}}, "mean_anion_shifts_from_fluorite_A": {"tetragonal_along_a": 0.354, "polar_along_c": 0.256, "antipolar_along_c": 0.26}, "rms_shift_from_the_pure_phase_A": 0.12}, "r²SCAN": {"a_b_c_A": [5.241, 5.016, 5.05]}, "PBEsol": {"a_b_c_A": [5.217, 5.005, 5.033]}, "LDA": {"a_b_c_A": [5.167, 4.965, 4.989]}, "gap_eV": {"r²SCAN+rVV10": 4.67, "r²SCAN": 4.72, "PBEsol": 4.16, "LDA": 4.13, "HSE06": 5.86}, "lowest_sites_found": [{"what": "anion vacancy", "bonded_sites": ["Al", "Al", "Hf"], "nearest_dopant_A": 2.0}]}, "monoclinic (P2₁/c)": {"search": "PET-MAD relaxed 91 starts, of which 91 kept this phase, and r²SCAN+rVV10 refined 5.", "r²SCAN+rVV10": {"a_b_c_A": [5.269, 5.083, 5.147], "angles_deg": [90.0, 90.0, 99.5], "volume_per_cation_site_A3": 33.99, "by_element": {"Al": {"coordination": 4.4, "bond_A": 1.891, "bader_charge_e": 2.58}, "Hf": {"coordination": 6.6, "bond_A": 2.12, "bader_charge_e": 2.72}, "O": {"coordination": 3.3, "bond_A": 2.106, "bader_charge_e": -1.38}}}, "r²SCAN": {"a_b_c_A": [5.298, 5.104, 5.15], "angles_deg": [90.0, 90.0, 99.6]}, "PBEsol": {"a_b_c_A": [5.267, 5.085, 5.148], "angles_deg": [90.0, 90.0, 99.7]}, "LDA": {"a_b_c_A": [5.209, 5.036, 5.11], "angles_deg": [90.0, 90.0, 99.6]}, "gap_eV": {"r²SCAN+rVV10": 4.57, "r²SCAN": 4.63, "PBEsol": 3.98, "LDA": 3.89, "HSE06": 5.71}, "last_filled_and_first_empty_levels'_shifts_from_the_polar_phase_eV": {"HSE06": [0.07, -0.08]}, "lowest_sites_found": [{"what": "anion vacancy", "bonded_sites": ["Al", "Al", "Hf"], "nearest_dopant_A": 2.1}]}, "antipolar orthorhombic (Pbca)": {"search": "PET-MAD relaxed 91 starts, of which 91 kept this phase, and r²SCAN+rVV10 refined 2.", "r²SCAN+rVV10": {"a_b_c_A": [5.19, 4.978, 5.033], "volume_per_cation_site_A3": 32.51, "by_element": {"Al": {"coordination": 5.3, "bond_A": 1.942, "bader_charge_e": 2.59}, "Hf": {"coordination": 6.8, "bond_A": 2.13, "bader_charge_e": 2.73}, "O": {"coordination": 3.4, "bond_A": 2.115, "bader_charge_e": -1.38}}}, "r²SCAN": {"a_b_c_A": [5.2, 4.993, 5.048]}, "PBEsol": {"a_b_c_A": [5.189, 4.978, 5.032]}, "LDA": {"a_b_c_A": [5.148, 4.935, 4.988]}, "gap_eV": {"r²SCAN+rVV10": 4.77, "r²SCAN": 4.77, "PBEsol": 4.19, "LDA": 4.18, "HSE06": 5.94}, "last_filled_and_first_empty_levels'_shifts_from_the_polar_phase_eV": {"HSE06": [-0.08, 0.0]}, "lowest_sites_found": [{"what": "anion vacancy", "bonded_sites": ["Al", "Al", "Hf"], "nearest_dopant_A": 2.0}]}, "tetragonal (P4₂/nmc)": {"search": "PET-MAD relaxed 99 starts, of which 99 kept this phase, and r²SCAN+rVV10 refined 13.", "r²SCAN+rVV10": {"a_b_c_A": [5.152, 5.065, 5.042], "volume_per_cation_site_A3": 32.89, "by_element": {"Al": {"coordination": 4.4, "bond_A": 1.816, "bader_charge_e": 2.58}, "Hf": {"coordination": 6.6, "bond_A": 2.13, "bader_charge_e": 2.73}, "O": {"coordination": 3.2, "bond_A": 2.105, "bader_charge_e": -1.38}}, "rms_shift_from_the_pure_phase_A": 0.35, "share_of_Hf_and_Zr_with_eight_bonds_of_those_that_vacancies_allow": 0.42}, "r²SCAN": {"a_b_c_A": [5.172, 5.076, 5.053]}, "PBEsol": {"a_b_c_A": [5.147, 5.065, 5.042]}, "LDA": {"a_b_c_A": [5.094, 5.024, 5.001]}, "gap_eV": {"r²SCAN+rVV10": 4.79, "r²SCAN": 4.81, "PBEsol": 4.23, "LDA": 4.19, "HSE06": 5.96}, "last_filled_and_first_empty_levels'_shifts_from_the_polar_phase_eV": {"HSE06": [-0.03, 0.08]}, "lowest_sites_found": [{"what": "anion vacancy", "bonded_sites": ["Al", "Hf", "Hf", "Hf"], "nearest_dopant_A": 2.1}]}, "non-polar orthorhombic (Pbcn)": {"search": "PET-MAD relaxed 91 starts, of which 91 kept this phase, and r²SCAN+rVV10 refined 4.", "r²SCAN+rVV10": {"a_b_c_A": [5.685, 4.879, 5.178], "volume_per_cation_site_A3": 35.91, "by_element": {"Al": {"coordination": 4.8, "bond_A": 1.876, "bader_charge_e": 2.59}, "Hf": {"coordination": 5.8, "bond_A": 2.078, "bader_charge_e": 2.74}, "O": {"coordination": 2.9, "bond_A": 2.063, "bader_charge_e": -1.39}}}, "r²SCAN": {"a_b_c_A": [5.713, 4.883, 5.195]}, "PBEsol": {"a_b_c_A": [5.686, 4.885, 5.174]}, "LDA": {"a_b_c_A": [5.607, 4.866, 5.12]}, "gap_eV": {"r²SCAN+rVV10": 4.57, "r²SCAN": 4.66, "PBEsol": 4.17, "LDA": 4.15, "HSE06": 5.8}, "last_filled_and_first_empty_levels'_shifts_from_the_polar_phase_eV": {"HSE06": [-0.31, -0.37]}, "lowest_sites_found": [{"what": "anion vacancy", "bonded_sites": ["Al", "Al", "Hf"], "nearest_dopant_A": 2.0}]}}, "r²SCAN+rVV10_structure_of_the_polar_phase": {"cell_A": [[10.441, 0.0, 0.0], [0.0, 10.009, 0.0], [0.0, 0.0, 10.069]], "fractional_positions": {"Al": "0.0511 0.0288 0.0311; 0.7411 0.7444 0.0053", "Hf": "0.0140 0.0086 0.4969; 0.9870 0.2396 0.2467; 0.9796 0.2390 0.7501; 0.0126 0.5134 0.0023; 0.0153 0.5055 0.4975; 0.9814 0.7423 0.2447; 0.9833 0.7369 0.7408; 0.2398 0.0053 0.2562; 0.2242 0.0082 0.7559; 0.2679 0.2460 0.0003; 0.2658 0.2405 0.5017; 0.2343 0.5092 0.2486; 0.2311 0.5070 0.7493; 0.2610 0.7446 0.9979; 0.2658 0.7398 0.4993; 0.5178 0.0059 0.0003; 0.5166 0.0095 0.4975; 0.4888 0.2421 0.2504; 0.4825 0.2395 0.7483; 0.5141 0.5096 0.9983; 0.5179 0.5075 0.4996; 0.4853 0.7394 0.2479; 0.4805 0.7413 0.7492; 0.7419 0.9997 0.2408; 0.7313 0.0067 0.7493; 0.7690 0.2395 0.9967; 0.7661 0.2403 0.4958; 0.7368 0.5076 0.2461; 0.7325 0.5106 0.7560; 0.7636 0.7414 0.4993", "O": "0.1470 0.1432 0.1320; 0.1179 0.1455 0.3786; 0.1319 0.1439 0.6301; 0.1073 0.1455 0.8877; 0.0715 0.4065 0.1743; 0.1840 0.4105 0.4290; 0.0664 0.4084 0.6769; 0.1827 0.4129 0.9298; 0.1325 0.6474 0.1239; 0.1158 0.6447 0.3729; 0.1301 0.6447 0.6228; 0.1091 0.6461 0.8728; 0.0672 0.9143 0.1812; 0.1833 0.9096 0.4325; 0.0602 0.9094 0.6784; 0.1516 0.9071 0.9351; 0.3921 0.1068 0.1259; 0.3688 0.1064 0.3762; 0.3813 0.1029 0.6253; 0.3594 0.1050 0.8765; 0.3211 0.3418 0.1807; 0.4345 0.3380 0.4323; 0.3161 0.3399 0.6805; 0.4339 0.3401 0.9276; 0.3822 0.6070 0.1232; 0.3678 0.6040 0.3740; 0.3821 0.6052 0.6240; 0.3595 0.6076 0.8748; 0.3175 0.8407 0.1764; 0.4314 0.8405 0.4272; 0.3088 0.8391 0.6838; 0.4242 0.8449 0.9268; 0.6438 0.1389 0.1232; 0.6193 0.1424 0.3723; 0.6318 0.1449 0.6234; 0.6102 0.1401 0.8751; 0.5688 0.4111 0.1777; 0.6827 0.4090 0.4270; 0.5676 0.4114 0.6823; 0.6839 0.4115 0.9310; 0.6371 0.6480 0.1180; 0.6169 0.6436 0.3720; 0.6338 0.6441 0.6245; 0.6071 0.6424 0.8732; 0.5689 0.9075 0.1783; 0.6835 0.9070 0.4218; 0.5642 0.9076 0.6747; 0.6870 0.8984 0.9274; 0.9044 0.1049 0.1062; 0.8681 0.1033 0.3652; 0.8818 0.1056 0.6173; 0.8547 0.1150 0.8626; 0.8186 0.3334 0.1796; 0.9335 0.3385 0.4255; 0.8145 0.3429 0.6746; 0.9261 0.3566 0.9181; 0.8867 0.5926 0.1347; 0.8649 0.6061 0.3793; 0.8832 0.6013 0.6305; 0.8579 0.6580 0.8907; 0.8205 0.8355 0.1511; 0.9297 0.8420 0.4217; 0.8189 0.8422 0.6761"}}, "notes_on_the_results": {"doubts": ["The cell that is listed as tetragonal is so only on average. It has distorted with the cell's own period, and only 42% of the Hf and Zr that could have eight bonds keep them. An undistorted tetragonal phase would lie higher."]}, "run_times": ["one phase's search with PET-MAD, and its r²SCAN+rVV10 relaxations in our DFT code, 10 runs (95 atoms): 256 to 1,329 s each on 8 vCPUs (AMD EPYC, Intel Xeon).", "tighter r²SCAN+rVV10 relaxations of the phases in our DFT code, 5 runs (95 atoms): 78 to 210 s each on 8 vCPUs (AMD EPYC, Intel Xeon).", "r²SCAN+rVV10 single points in our DFT code, with a search for lower electronic states and Bader charges (95 atoms): 2,771 s on 8 vCPUs (Intel Xeon).", "the phases, bands and saddle relaxed again in r²SCAN, in our DFT code, with steps from PET-MAD (95 atoms): 3,229 s on 8 vCPUs (Intel Xeon).", "tighter r²SCAN relaxations of the phases in our DFT code (95 atoms): 388 s on 8 vCPUs (AMD EPYC).", "r²SCAN single points in our DFT code, with a search for lower electronic states (95 atoms): 1,295 s on 8 vCPUs (Intel Xeon).", "the phases, bands and saddle relaxed again in PBEsol, in our DFT code, with steps from PET-MAD (95 atoms): 1,572 s on 8 vCPUs (AMD EPYC).", "tighter PBEsol relaxations of the phases in our DFT code (95 atoms): 437 s on 8 vCPUs (Intel Xeon).", "PBEsol single points in our DFT code, with a search for lower electronic states (95 atoms): 244 s on 8 vCPUs (Intel Xeon).", "the phases, bands and saddle relaxed again in LDA, in our DFT code, with steps from PET-MAD (95 atoms): 2,297 s on 8 vCPUs (AMD EPYC).", "tighter LDA relaxations of the phases in our DFT code (95 atoms): 262 s on 8 vCPUs (Intel Xeon).", "LDA single points in our DFT code, with a search for lower electronic states (95 atoms): 255 s on 8 vCPUs (Intel Xeon).", "HSE06 single points in our DFT code, with a search for lower electronic states (95 atoms): 3,839 s on 16 vCPUs (AMD EPYC).", "r²SCAN+rVV10 single points in our DFT code, with a search for lower electronic states (95 atoms): 204 s on 8 vCPUs (Intel Xeon).", "HSE06 single points in our DFT code, with a search for lower electronic states (95 atoms): 109 s on one H100."]}